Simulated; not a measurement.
{"formula": "Fe6O7F5", "space_group": "C2", "property": "relaxed structure and formation energy", "method": {"name": "r²SCAN+U (U = 2.5 eV on Fe)", "program": "dft", "known_error": "On oxides and halides with a U in our tests, it missed measured formation enthalpies by 0.03 eV per atom and volumes by 1% on average. Its competing phases and elements may have used any of our builds. Put on one zero, their energies agreed within 0.13 meV per atom in nine of ten, but about one magnetic run in fifty ended in another state."}, "notes": ["A learned potential took the relaxation's first steps, and DFT finished it. No distortion of lower symmetry was looked for, except any that an order of spins or orbitals brings, so the crystal may be unstable against one.", "The hull is built from a list of measured and predicted phases of these elements, in the same method. Most of those were relaxed by a learned potential and then loosely by DFT, which in a few left the potential's cell as it was.", "The energies of the metals with a U, and of O₂, F₂ and Cl₂, each have a shift that is fitted to measured formation enthalpies.", "In our tests on fluorides of Cr and Co, the method favoured the metal's higher valence by about 0.2 eV per metal atom, which bears on the energy above the hull.", "A label such as Fe1 counts that element's sites, in the structure's order.", "The formation energy is relative to Fe's fitted energy, O₂'s fitted energy and F₂'s fitted energy.", "The relaxed crystal is itself among the listed phases, one from the Materials Project.", "In our tests on oxides, the gap in r²SCAN with a U missed measured ones by 0.5 eV on average, and was about as often too wide as too narrow.", "r²SCAN+U can choose the wrong magnetic order, or give one to a crystal that really has none."], "caution": "Some of these results are doubtful; see the notes after them.", "values": {"formation_energy_eV_per_atom": -1.951, "energy_above_hull_meV_per_atom": 51, "band_gap_eV": 0.76, "gap_is_direct": false, "least_direct_gap_eV": 1.13, "density_g_per_cm3": 4.58, "volume_Å3_per_atom": 10.92, "magnetic_order": "ferrimagnetic", "kind_of_order_is_decided_in_this_method": true, "net_moment_μB_per_formula_unit": 1.0, "dimensions_of_bonding": 3, "is_polar": true, "nearest_neighbours_Å": {"Fe–O": 1.85, "Fe–F": 2.0}, "neighbours": {"Fe1 and Fe3": "3 O at 1.85 to 1.98 Å and 3 F at 2.00 to 2.07 Å [FeO₃F₃ octahedron, angles 82 to 101°]", "Fe2": "4 O (2 at 1.86 and 2 at 1.87 Å) and 2 F at 2.11 Å [FeO₄F₂ octahedron, uneven bonds, angles 84 to 97°]", "Fe4": "4 O at 1.88 to 1.99 Å and 2 F at 2.10 and 2.36 Å [FeO₄F₂ octahedron, uneven bonds, angles 76 to 105°]", "O1 and O4": "3 Fe at 1.85 to 1.96 Å", "O2 and O3": "3 Fe at 1.86 to 1.99 Å", "F1": "3 Fe (1 at 2.06 and 2 at 2.10 Å)", "F2": "3 Fe (1 at 2.00, 1 at 2.07 and 1 at 2.11 Å)", "F3": "3 Fe (1 at 2.02, 1 at 2.04 and 1 at 2.36 Å, the nearest two 93° apart)"}, "shortest_distances_of_other_pairs_Å": {"Fe–Fe": 2.92}, "lowest_mixture_of_other_formulas": [{"formula": "Fe2O3", "space_group": "R-3c", "share_of_atoms": 0.602, "formation_energy_eV_per_atom": -1.703, "structure_is_from": "the Materials Project"}, {"formula": "FeF3", "space_group": "R-3c", "share_of_atoms": 0.37, "formation_energy_eV_per_atom": -2.638, "structure_is_from": "the Materials Project"}, {"formula": "O2", "share_of_atoms": 0.028}], "energy_above_that_mixture_meV_per_atom": 51}, "structure": {"cell": {"a": 6.88, "b": 6.4, "c": 8.923, "beta": 90.33}, "sites": [["Fe", "2a", 0, 0, 0], ["Fe", "2b", 0, 0.5313, 0.5], ["Fe", "4c", 0.0104, 0.0344, 0.3277], ["Fe", "4c", 0.0409, 0.5386, 0.8255], ["O", "2a", 0, 0.7108, 0], ["O", "4c", 0.0046, 0.3393, 0.6565], ["O", "4c", 0.0057, 0.7272, 0.6548], ["O", "4c", 0.1863, 0.0287, 0.1659], ["F", "2a", 0, 0.3225, 0], ["F", "4c", 0.1932, 0.0335, 0.5026], ["F", "4c", 0.1986, 0.0266, 0.832]], "relaxed_in": "r²SCAN+U (U = 2.5 eV on Fe)", "before_relaxation": {"source": "a calculated one from the Materials Project", "space_group": "C2", "cell": {"a": 6.968, "b": 6.494, "c": 9.114, "beta": 90.26}, "sites": [["Fe", "2a", 0, 0, 0], ["Fe", "2b", 0, 0.5288, 0.5], ["Fe", "4c", 0.0068, 0.0316, 0.3273], ["Fe", "4c", 0.0368, 0.5354, 0.8252], ["O", "2a", 0, 0.7053, 0], ["O", "4c", 0.0054, 0.3359, 0.6583], ["O", "4c", 0.006, 0.7249, 0.6561], ["O", "4c", 0.1818, 0.0249, 0.1662], ["F", "2a", 0, 0.321, 0], ["F", "4c", 0.1898, 0.0312, 0.5018], ["F", "4c", 0.1996, 0.0236, 0.8328]]}}, "notes_on_the_results": {"notes": ["Through their 3 O and 3 F, Fe1 and Fe3 each share edges with 2 Fe, and corners with 8 Fe (Fe–O/F–Fe 124 to 137°). Through their 4 O and 2 F, Fe2 and Fe4 each share edges with 2 Fe, and corners with 8 Fe (Fe–O/F–Fe 124 to 137°).", "Another structure of this formula, one from the Materials Project in space group Pm, lies 4 meV per atom below the crystal, which counts as a tie, and has nearly the same volume.", "In rougher runs, whose k-points may differ, another magnetic order lies only 0.9 meV per Fe above the one that is given, and has a gap in r²SCAN+U that is about 0.5 eV wider.", "Occupations of the d shells' natural orbitals, out of 1 for each spin, with U = 2.5 eV on Fe: Fe1, majority 1.00, 0.99 × 3, 0.98 and minority 0.27, 0.18, 0.14, 0.11, 0.07; Fe2, majority 0.99 × 4, 0.72 and minority 0.40, 0.19, 0.18 × 2, 0.13; Fe3, majority 1.00, 0.99 × 3, 0.98 and minority 0.27, 0.19, 0.14, 0.10, 0.07; Fe4, majority 1.00, 0.99 × 3, 0.98 and minority 0.26, 0.22, 0.14, 0.11, 0.07.", "The electrons with a U may settle in several states, and this is the lowest that a search found in this cell.", "The band gap runs from the top of the valence bands at the zone-boundary point k = (0.5, 0.5, 0) in the majority spin to the bottom of the conduction bands at a point near k = (0.02, 0.38, −0.5) in the other. The least direct gap within one spin lies at a point near k = (0.02, 0.4, −0.5). Here k is in the reciprocal axes of the conventional cell."]}, "run_times": {"relaxation_and_ground_state": ["The learned potential PET-OMat, first guess at the structure, which DFT may not use (18 atoms): 7 s on 4 vCPUs (AMD EPYC).", "r²SCAN+U single point, 15 runs (18 atoms): from 17 s (64 k-points, light settings) to 65 s (48 k-points, spin-polarised) on 4 vCPUs (Intel Xeon), summing to 9.6 min.", "r²SCAN+U single point, 26 runs (spin-polarised): from 9 s (18 atoms, 64 k-points, light settings) to 2.1 min (36 atoms, 98 k-points) on 16 vCPUs, summing to 9.8 min.", "r²SCAN+U search for the lowest filling of the orbitals, 2 runs (18 atoms, 16 k-points, spin-polarised, light settings): 31 s to 2.7 min each on 4 vCPUs (Intel Xeon).", "r²SCAN+U relaxation, 3 runs (spin-polarised): from 26 s (36 atoms, 24 k-points, 6 steps) to 47 s (18 atoms, 100 k-points, 7 steps) on 16 vCPUs, summing to 1.9 min.", "r²SCAN+U single point with band energies, 3 runs (18 atoms, 196 k-points, spin-polarised): from 31 s (bands at 68 k-points) to 85 s (bands at 187 k-points) on 16 vCPUs (Intel Xeon), summing to 2.5 min.", "Together these used 4.6 vCPU-hours."]}}